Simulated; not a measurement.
{"formula": "Fe2O3", "space_group": "R-3c", "property": "relaxed structure and ground state", "method": {"name": "BLYP", "program": "dft", "in_general": "The crystal is relaxed with density functional theory in a plane-wave PAW code, using BLYP, a GGA functional, with spin. DFT starts from a learned potential's guess (PET-MAD or PET-OMat) where that lies near the starting structure, and from the starting structure too where the guess goes far. A few collinear magnetic orders are tried wherever a moment survives, and the relaxation keeps the starting symmetry unless such an order lowers it. All this is at 0 K, for perfectly ordered crystals, without zero-point energy, spin–orbit coupling, a Hubbard U or long-range dispersion forces."}, "caution": "Some of these results are doubtful; see the notes after them.", "structure": {"cell": {"a": 5.059, "c": 14.05}, "sites": [["Fe", "12c", 0, 0, 0.1432], ["O", "18e", 0.3109, 0, 0.25]], "relaxed_in": "BLYP", "starting_structure": "a measured one from the Crystallography Open Database", "before_relaxation": {"space_group": "R-3c", "cell": {"a": 5.036, "c": 13.747}, "sites": [["Fe", "12c", 0, 0, 0.1448], ["O", "18e", 0.3061, 0, 0.25]]}}, "values": {"volume_Å3_per_atom": 10.38, "density_g_per_cm3": 5.11, "formation_energy_eV_per_atom": -1.39, "band_gap_eV": 0.55, "least_direct_gap_eV": 0.57, "magnetic_order": "antiferromagnetic", "net_spin_moment_μB_per_formula_unit": 0.0, "largest_atomic_spin_moment_μB": 3.32}, "measured": ["Measured at an unlisted temperature: a = 5.036 Å and c = 13.747 Å (Maslen et al., Acta Crystallographica B, 1994; COD 2101167). The relaxed volume is 3.1% larger. In the measured cell, the relaxed fractional coordinates put every atom within 0.03 Å of its measured place."], "notes_on_the_results": {"notes": ["Relaxed Fe₂O₃: space group R-3c, 10 atoms in the primitive cell, 10.38 Å³ per atom, 5.11 g/cm³", "Neighbours: Fe has 6 O (3 at 1.94 and 3 at 2.17 Å) [FeO₆ octahedron, uneven bonds, angles 78 to 103°]. O has 4 Fe (2 at 1.94 and 2 at 2.17 Å, the nearest two 121° apart). The shortest Fe–Fe distance is 2.99 Å.", "Formation energy: −1.390 eV per atom, from ferromagnetic bcc Fe (space group Im-3m) and O₂ molecules.", "Magnetism: undecided, since the states that were compared may fill their orbitals differently. The results here are for the one that ends lowest, which is antiferromagnetic, with no net moment. Spins are opposed in 1/4 of the Fe–Fe pairs at 3.00 Å and in all at 3.37 Å. The moments within atomic spheres, whose radii are about 0.4 of each atom's shortest bond and so grow with it, are Fe ±3.32 μB.", "This is the lowest state found from 28 collinear starts. On one structure close to the final one, rougher runs with fewer k-points give the states these energies in meV per Fe, by the share of Fe–Fe pairs that are opposed: this order (1/4 at 3.00 Å, all at 3.37 Å and all at 3.74 Å), −505; all at 3.00 Å, all at 3.37 Å and none at 3.74 Å, −303; 3/4 at 3.00 Å, none at 3.37 Å and all at 3.74 Å, −256; 1/4 at 3.00 Å, 2/3 at 3.37 Å and 1/3 at 3.74 Å, −239; parallel, 0. With each relaxed and with the full k-points, this state lies 207 meV per Fe below parallel spins. The list leaves out further states, from −119 up. In the list, the states at −256, −239 and 0 are metals.", "The starting symmetry leaves electrons in a partly filled degenerate level, which this order's lower symmetry splits. Parallel spins weren't found with it split alike, so the difference between the two isn't a coupling of spins alone, and isn't counted as one.", "Band gap (BLYP): 0.55 eV, indirect, from a point near k = (0.14, 0.46, 0.13) to a point near k = (0.03, 0.52, 0.06). At their nearest, the two edges' k-points lie 0.21 Å⁻¹ apart. The least direct gap is 0.57 eV, at a point near k = (0.11, 0.47, 0.16). Here k is in the reciprocal axes of the conventional cell."]}, "run_times": {"this_calculation": ["BLYP single point, 33 runs: from 4 s (10 atoms, 6×6×6 k-mesh, light settings) to 28 s (20 atoms, 108 k-points, spin-polarised, light settings) on 4 vCPUs (Intel Xeon), summing to 5.5 min.", "BLYP single point (40 atoms, 64 k-points, spin-polarised, light settings): 19 s on 16 vCPUs (Intel Xeon).", "BLYP relaxation, 6 runs (spin-polarised): from 7 s (10 atoms, 432 k-points, 8 steps) to 77 s (40 atoms, 108 k-points, 10 steps) on 16 vCPUs, summing to 2.4 min.", "BLYP single point with band energies, 2 runs (10 atoms, 432 k-points, spin-polarised): 7 s (bands at 105 k-points) and 17 s (bands at 250 k-points) on 16 vCPUs (Intel Xeon).", "BLYP single point with band energies (10 atoms, 432 k-points, bands at 60 k-points, spin-polarised): 25 s on 4 vCPUs (Intel Xeon).", "Together these used 73 vCPU-minutes."]}}